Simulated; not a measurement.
{"material": "P6₃/mmc Ti₃SiC₂(0001) on P-3m1 SiTe₂(0001)", "family": "joints between two conductors", "design": {"substrate": "SiTe2", "film": "Ti3SiC2", "fit": 1}, "method": "One abrupt interface between two stoichiometric slabs in vacuum, at 0 K, with the film strained to the substrate. Each crystal was relaxed beforehand in r²SCAN+rVV10 in VASP. The learned potential PET-MAD ranked its faces and endings, and with D3 chose the arrangement, and but for a ferromagnet set the film's thinning and inner displacements and each slab's far face, which DFT holds as they are. r²SCAN+rVV10 in our DFT code (PAW, 480 eV, dipole correction) relaxed up to 6 Å on each side of the interface, and the same atoms of each slab alone, for up to three pairs of endings. The values are those of the pair with the highest work of separation less what its two cuts cost in the potential.", "check_against_measurements": {"summary": "The works were compared with published values for 30 pairs. The 6 pairs of solid elements, whose values rest on estimated surface energies, were 0.27 J/m² off (root mean square), but the 24 of a metal on a carbide, nitride or boride, mostly measured as liquid drops and then raised by 28% (the median by which the solid metals' calculated surface energies exceed their liquids' measured surface tensions), were 1.3 J/m² too high on average, and their differences hardly beat predicting none (1.15 against 1.26 J/m²). The work functions of 41 faces, nearly all of elements, were 0.31 eV off, and 0.11 eV too low on average. Works between other compounds, and the distance, are unchecked. About a fifth of the library was added after this comparison: most of its magnets, ordered alloys and semimetals, every crystal of over 24 atoms, and those with Pr, Nd or a noble gas.", "properties": {"work of separation": {"bar": "missed, with an error in a change of 1.18 J/m², against a bar of 0.45 and 1.44 for predicting no change", "least_change_taken_as_resolved": "1.45 J/m²"}, "contact potential": {"bar": "missed, with an error in a change of 0.41 eV, against a bar of 0.30 and 0.82 for predicting no change", "least_change_taken_as_resolved": "0.45 eV"}}}, "warnings": ["Nothing tests whether the two crystals would react, or whether this interface could be grown. Other faces, endings or oxygen contents can give very different values."], "substrate": {"formula": "SiTe2", "space_group": "P-3m1", "lattice_lengths_A": [3.786, 3.786, 6.783], "face": "(0001)", "cells_in_the_ending": 1, "outer_planes_before_relaxing": "Te, Si at 1.6 Å", "bare_work_function_eV": 5.05}, "film": {"formula": "Ti3SiC2", "space_group": "P6_3/mmc", "lattice_lengths_A": [3.066, 3.066, 17.651], "face": "(0001)", "cells_in_the_ending": 1, "outer_planes_before_relaxing": "Ti, C at 1.1 Å, Ti at 2.4 Å", "bare_work_function_eV": 4.71}, "fit": "13 cells of Ti₃SiC₂(0001) on 9 of SiTe₂(0001), with [52-70] along [11-20], in 111.7 Å² and 210 atoms; the film is strained by +2.7% and +2.7% in the plane and −2.0% along its normal", "values": {"work_of_separation_J_per_m2": 3.29, "shortest_distance_across_A": 2.58, "contact_potential_eV": -0.34}, "standard_errors": {}, "definitions": {"work_of_separation_J_per_m2": "The energy to part the interface into two relaxed slabs, with the film still strained.", "shortest_distance_across_A": "The shortest distance between an atom of the substrate and one of the film.", "contact_potential_eV": "The film's work function less the substrate's, on the bare faces that join."}, "search": ["the learned potential PET-MAD, with D3's dispersion, relaxed 32 placings of 2 pairs of endings, and has a work of separation of 3.44 J/m² for this one", "SiTe₂ ends, before relaxing and in one cell of its face, in Te, Si at 1.6 Å", "Ti₃SiC₂ ends, before relaxing and in one cell of its face, in Ti, C at 1.1 Å, Ti at 2.4 Å"], "other_endings": [], "bonding": "shortest distance across 2.58 Å (Ti–Te, the film's atom first); contacts within 1.17 times their covalent radii and 0.7 Å of both atoms' shortest: Ti–Te 24.2 per nm² at 2.58–3.19 Å", "structure": {"cell_A": [[11.358, 0.0, 0.0], [-5.679, 9.836, 0.0], [0.0, 0.0, 40.96]], "symbols": "Te Si Te Te Si Te Te Si Te Te Si Te Te Si Te Te Si Te Te Si Te Te Si Te Te Si Te Te Si Te Te Si Te Te Si Te Te Si Te Te Si Te Te Si Te Te Si Te Te Si Te Te Si Te Si Ti C Ti C Ti Si Ti C Ti C Ti Si Ti C Ti C Ti Si Ti C Ti C Ti Si Ti C Ti C Ti Si Ti C Ti C Ti Si Ti C Ti C Ti Si Ti C Ti C Ti Si Ti C Ti C Ti Si Ti C Ti C Ti Si Ti C Ti C Ti Si Ti C Ti C Ti Si Ti C Ti C Ti Si Ti C Ti C Ti Si Ti C Ti C Ti Si Ti C Ti C Ti Si Ti C Ti C Ti Si Ti C Ti C Ti Si Ti C Ti C Ti Si Ti C Ti C Ti Si Ti C Ti C Ti Si Ti C Ti C Ti Si Ti C Ti C Ti Si Ti C Ti C Ti Si Ti C Ti C Ti Si Ti C Ti C Ti", "substrate_atoms": 54, "positions_from_the_learned_potential_A": [[1.91, 1.08, 6.6], [-5.66, 9.83, 8.21], [0.02, 2.18, 9.83], [1.83, 1.13, 13.16], [11.3, 0.01, 14.65], [0.27, 2.29, 16.74], [0.02, 4.36, 6.6], [-1.87, 3.28, 8.21], [-1.88, 5.46, 9.83], [0.01, 4.36, 13.1], [-1.85, 3.21, 14.58], [-1.89, 5.17, 16.74], [-1.87, 7.64, 6.6], [-3.76, 6.55, 8.21], [-3.77, 8.74, 9.83], [-1.9, 7.76, 13.12], [-3.71, 6.6, 14.65], [-3.97, 8.85, 16.73], [5.7, 1.08, 6.6], [-1.87, 9.83, 8.21], [3.8, 2.18, 9.83], [5.7, 1.08, 13.31], [3.71, 0.04, 14.7], [3.88, 2.68, 16.76], [3.81, 4.36, 6.6], [1.91, 3.28, 8.21], [1.91, 5.46, 9.83], [3.92, 4.31, 13.13], [1.94, 3.33, 14.58], [1.69, 5.59, 16.74], [1.91, 7.64, 6.6], [0.02, 6.55, 8.21], [0.02, 8.74, 9.83], [1.9, 7.54, 13.16], [-0.05, 6.55, 14.58], [-0.45, 8.53, 16.75], [9.49, 1.08, 6.6], [1.91, 9.83, 8.21], [7.59, 2.18, 9.83], [9.39, 1.0, 13.12], [1.92, 9.72, 14.7], [8.0, 1.85, 16.75], [7.59, 4.36, 6.6], [5.7, 3.28, 8.21], [5.7, 5.46, 9.83], [7.67, 4.4, 13.16], [5.79, 3.33, 14.7], [5.91, 5.56, 16.73], [5.7, 7.64, 6.6], [3.81, 6.55, 8.21], [3.8, 8.74, 9.83], [5.69, 7.63, 13.21], [3.82, 6.47, 14.66], [3.8, 8.48, 16.73], [3.51, 3.35, 34.36], [3.96, 1.57, 32.25], [2.21, 2.08, 31.16], [3.52, 3.34, 29.9], [3.96, 1.57, 28.64], [2.21, 2.08, 27.56], [3.52, 3.34, 25.57], [2.21, 2.08, 23.59], [3.94, 1.57, 22.53], [3.48, 3.35, 21.26], [2.19, 2.05, 19.96], [3.97, 1.54, 19.07], [0.45, 2.59, 34.36], [0.9, 0.82, 32.25], [10.51, 1.32, 31.16], [0.46, 2.58, 29.9], [0.9, 0.82, 28.64], [10.51, 1.32, 27.56], [0.46, 2.58, 25.57], [10.51, 1.32, 23.59], [0.89, 0.82, 22.51], [0.45, 2.59, 21.22], [10.51, 1.33, 19.93], [0.91, 0.78, 18.92], [2.63, 0.32, 34.36], [-2.6, 8.38, 32.25], [-4.34, 8.89, 31.16], [2.64, 0.31, 29.9], [-2.6, 8.38, 28.64], [-4.34, 8.89, 27.56], [2.65, 0.31, 25.57], [-4.34, 8.89, 23.59], [-2.6, 8.37, 22.52], [2.63, 0.28, 21.27], [-4.34, 8.85, 19.98], [-2.53, 8.38, 18.95], [8.75, 1.83, 34.36], [9.2, 0.06, 32.25], [7.45, 0.56, 31.16], [8.76, 1.82, 29.9], [9.2, 0.06, 28.64], [7.45, 0.56, 27.56], [8.76, 1.82, 25.57], [7.45, 0.56, 23.59], [9.21, 0.06, 22.52], [8.79, 1.85, 21.27], [7.47, 0.59, 20.06], [9.16, 0.12, 18.95], [5.26, 9.4, 34.36], [5.7, 7.62, 32.25], [3.96, 8.13, 31.16], [5.27, 9.39, 29.9], [5.7, 7.63, 28.64], [3.96, 8.13, 27.56], [5.27, 9.39, 25.57], [3.95, 8.13, 23.59], [5.7, 7.62, 22.51], [5.27, 9.38, 21.23], [3.98, 8.15, 19.98], [5.7, 7.63, 18.81], [-3.92, 7.13, 34.36], [7.89, 5.35, 32.25], [6.14, 5.86, 31.16], [-3.91, 7.12, 29.9], [7.89, 5.36, 28.64], [6.14, 5.86, 27.56], [-3.91, 7.12, 25.57], [6.14, 5.86, 23.59], [7.89, 5.36, 22.51], [-3.92, 7.12, 21.23], [6.11, 5.87, 19.98], [7.85, 5.36, 18.91], [5.69, 1.08, 34.36], [0.46, 9.14, 32.25], [-1.29, 9.64, 31.16], [5.7, 1.07, 29.9], [0.46, 9.14, 28.64], [-1.29, 9.64, 27.56], [5.7, 1.07, 25.57], [-1.29, 9.64, 23.59], [0.47, 9.13, 22.53], [5.7, 1.07, 21.32], [-1.27, 9.61, 20.06], [0.48, 9.17, 19.07], [2.2, 8.64, 34.36], [2.64, 6.87, 32.25], [0.9, 7.37, 31.16], [2.21, 8.63, 29.9], [2.65, 6.87, 28.64], [0.9, 7.37, 27.56], [2.21, 8.63, 25.57], [0.9, 7.37, 23.59], [2.64, 6.86, 22.51], [2.24, 8.64, 21.27], [0.93, 7.37, 19.96], [2.67, 6.9, 18.91], [4.38, 6.37, 34.36], [4.83, 4.6, 32.25], [3.08, 5.1, 31.16], [4.39, 6.36, 29.9], [4.83, 4.6, 28.64], [3.08, 5.1, 27.56], [4.39, 6.36, 25.57], [3.08, 5.1, 23.59], [4.82, 4.61, 22.52], [4.39, 6.38, 21.23], [3.07, 5.1, 19.93], [4.8, 4.54, 18.95], [6.57, 4.1, 34.36], [7.01, 2.33, 32.25], [5.27, 2.83, 31.16], [6.58, 4.09, 29.9], [7.01, 2.33, 28.64], [5.27, 2.83, 27.56], [6.58, 4.09, 25.57], [5.27, 2.83, 23.59], [7.02, 2.34, 22.53], [6.56, 4.12, 21.27], [5.23, 2.83, 20.06], [6.98, 2.33, 19.07], [-0.86, 7.89, 34.36], [-0.41, 6.11, 32.25], [-2.16, 6.62, 31.16], [-0.85, 7.88, 29.9], [-0.41, 6.11, 28.64], [-2.16, 6.62, 27.56], [-0.85, 7.88, 25.57], [-2.16, 6.62, 23.59], [-0.41, 6.1, 22.51], [-0.85, 7.84, 21.27], [-2.15, 6.61, 19.93], [-0.38, 6.15, 18.83], [1.32, 5.62, 34.36], [1.77, 3.84, 32.25], [0.02, 4.35, 31.16], [1.33, 5.61, 29.9], [1.77, 3.84, 28.64], [0.03, 4.35, 27.56], [1.34, 5.61, 25.57], [0.02, 4.35, 23.59], [1.76, 3.84, 22.51], [1.33, 5.6, 21.21], [0.02, 4.35, 19.86], [1.78, 3.79, 18.83], [-1.73, 4.86, 34.36], [-1.29, 3.08, 32.25], [8.32, 3.59, 31.16], [-1.72, 4.85, 29.9], [-1.29, 3.09, 28.64], [8.33, 3.59, 27.56], [-1.72, 4.85, 25.57], [8.32, 3.59, 23.59], [-1.28, 3.09, 22.51], [-1.71, 4.86, 21.22], [8.31, 3.62, 19.97], [-1.34, 3.1, 18.83]], "relaxed_positions_A": [[1.91, 1.08, 6.6], [-5.66, 9.83, 8.21], [0.02, 2.18, 9.83], [1.83, 1.13, 13.17], [11.3, 0.02, 14.67], [0.25, 2.29, 16.81], [0.02, 4.36, 6.6], [-1.87, 3.28, 8.21], [-1.88, 5.46, 9.83], [0.02, 4.36, 13.04], [-1.82, 3.21, 14.57], [-1.87, 5.18, 16.81], [-1.87, 7.64, 6.6], [-3.76, 6.55, 8.21], [-3.77, 8.74, 9.83], [-1.89, 7.76, 13.13], [-3.7, 6.59, 14.66], [-3.99, 8.92, 16.81], [5.7, 1.08, 6.6], [-1.87, 9.83, 8.21], [3.8, 2.18, 9.83], [5.69, 1.07, 13.28], [3.71, 0.04, 14.7], [3.9, 2.74, 16.79], [3.81, 4.36, 6.6], [1.91, 3.28, 8.21], [1.91, 5.46, 9.83], [3.92, 4.31, 13.13], [1.93, 3.35, 14.59], [1.69, 5.58, 16.8], [1.91, 7.64, 6.6], [0.02, 6.55, 8.21], [0.02, 8.74, 9.83], [1.92, 7.54, 13.17], [-0.06, 6.52, 14.59], [-0.52, 8.52, 16.8], [9.49, 1.08, 6.6], [1.91, 9.83, 8.21], [7.59, 2.18, 9.83], [9.39, 1.0, 13.12], [1.91, 9.71, 14.69], [8.05, 1.78, 16.8], [7.59, 4.36, 6.6], [5.7, 3.28, 8.21], [5.7, 5.46, 9.83], [7.67, 4.4, 13.16], [5.79, 3.31, 14.69], [5.99, 5.53, 16.81], [5.7, 7.64, 6.6], [3.81, 6.55, 8.21], [3.8, 8.74, 9.83], [5.7, 7.64, 13.24], [3.82, 6.46, 14.67], [3.76, 8.42, 16.81], [3.51, 3.35, 34.42], [3.95, 1.57, 32.31], [2.21, 2.08, 31.22], [3.52, 3.34, 29.96], [3.96, 1.57, 28.69], [2.21, 2.08, 27.61], [3.52, 3.34, 25.63], [2.21, 2.08, 23.64], [3.94, 1.57, 22.58], [3.49, 3.35, 21.32], [2.2, 2.05, 20.0], [3.97, 1.54, 19.08], [0.45, 2.59, 34.42], [0.9, 0.82, 32.31], [10.51, 1.32, 31.22], [0.46, 2.58, 29.96], [0.9, 0.82, 28.69], [10.51, 1.32, 27.61], [0.46, 2.58, 25.63], [10.51, 1.32, 23.64], [0.89, 0.82, 22.56], [0.45, 2.59, 21.29], [10.51, 1.34, 20.0], [0.91, 0.79, 18.97], [2.63, 0.32, 34.42], [-2.6, 8.38, 32.31], [-4.34, 8.89, 31.22], [2.64, 0.31, 29.96], [-2.6, 8.38, 28.69], [-4.34, 8.89, 27.61], [2.65, 0.31, 25.63], [-4.35, 8.89, 23.64], [-2.6, 8.38, 22.57], [2.63, 0.29, 21.33], [-4.34, 8.86, 20.02], [-2.54, 8.38, 19.0], [8.75, 1.83, 34.42], [9.2, 0.06, 32.31], [7.45, 0.56, 31.22], [8.76, 1.83, 29.96], [9.2, 0.06, 28.69], [7.45, 0.57, 27.61], [8.76, 1.82, 25.63], [7.45, 0.57, 23.64], [9.2, 0.06, 22.57], [8.78, 1.85, 21.32], [7.47, 0.6, 20.08], [9.18, 0.12, 19.0], [5.25, 9.4, 34.42], [5.7, 7.63, 32.31], [3.96, 8.13, 31.22], [5.27, 9.39, 29.96], [5.7, 7.63, 28.69], [3.96, 8.13, 27.61], [5.27, 9.39, 25.63], [3.95, 8.13, 23.64], [5.7, 7.63, 22.56], [5.27, 9.39, 21.29], [3.97, 8.15, 20.02], [5.7, 7.63, 18.87], [-3.92, 7.13, 34.42], [7.89, 5.36, 32.31], [6.14, 5.86, 31.22], [-3.91, 7.12, 29.96], [7.89, 5.36, 28.69], [6.14, 5.86, 27.61], [-3.91, 7.12, 25.63], [6.14, 5.86, 23.64], [7.89, 5.36, 22.56], [-3.92, 7.12, 21.29], [6.11, 5.86, 20.03], [7.85, 5.36, 18.97], [5.69, 1.08, 34.42], [0.46, 9.14, 32.31], [-1.29, 9.64, 31.22], [5.7, 1.07, 29.96], [0.46, 9.14, 28.69], [-1.29, 9.64, 27.61], [5.7, 1.07, 25.63], [-1.29, 9.64, 23.64], [0.47, 9.13, 22.58], [5.7, 1.07, 21.36], [-1.27, 9.61, 20.08], [0.48, 9.18, 19.08], [2.2, 8.64, 34.42], [2.64, 6.87, 32.31], [0.9, 7.37, 31.22], [2.21, 8.63, 29.96], [2.65, 6.87, 28.69], [0.9, 7.37, 27.61], [2.21, 8.63, 25.63], [0.9, 7.37, 23.64], [2.64, 6.87, 22.56], [2.23, 8.64, 21.33], [0.92, 7.39, 20.01], [2.65, 6.9, 18.97], [4.38, 6.37, 34.42], [4.83, 4.6, 32.31], [3.08, 5.1, 31.22], [4.39, 6.36, 29.96], [4.83, 4.6, 28.69], [3.08, 5.1, 27.61], [4.39, 6.36, 25.63], [3.08, 5.1, 23.64], [4.82, 4.61, 22.57], [4.39, 6.38, 21.29], [3.07, 5.1, 20.0], [4.79, 4.55, 19.0], [6.57, 4.1, 34.42], [7.01, 2.33, 32.31], [5.27, 2.83, 31.22], [6.58, 4.1, 29.96], [7.01, 2.33, 28.69], [5.27, 2.84, 27.61], [6.58, 4.09, 25.63], [5.26, 2.84, 23.64], [7.01, 2.34, 22.58], [6.56, 4.12, 21.33], [5.22, 2.83, 20.08], [6.97, 2.34, 19.08], [-0.86, 7.89, 34.42], [-0.41, 6.11, 32.31], [-2.16, 6.62, 31.22], [-0.85, 7.88, 29.96], [-0.41, 6.11, 28.69], [-2.16, 6.62, 27.61], [-0.85, 7.88, 25.63], [-2.16, 6.62, 23.64], [-0.41, 6.11, 22.56], [-0.85, 7.86, 21.32], [-2.15, 6.61, 20.0], [-0.39, 6.14, 18.91], [1.32, 5.62, 34.42], [1.77, 3.84, 32.31], [0.02, 4.35, 31.22], [1.33, 5.61, 29.96], [1.77, 3.84, 28.69], [0.02, 4.35, 27.61], [1.34, 5.61, 25.63], [0.02, 4.35, 23.64], [1.76, 3.85, 22.56], [1.33, 5.6, 21.29], [0.02, 4.35, 19.95], [1.78, 3.81, 18.91], [-1.73, 4.86, 34.42], [-1.29, 3.09, 32.31], [8.32, 3.59, 31.22], [-1.72, 4.85, 29.96], [-1.29, 3.09, 28.69], [8.32, 3.59, 27.61], [-1.72, 4.85, 25.63], [8.32, 3.59, 23.64], [-1.28, 3.1, 22.56], [-1.72, 4.86, 21.29], [8.3, 3.61, 20.01], [-1.32, 3.1, 18.91]], "largest_force_eV_per_A": 0.053}, "run_times": ["structure search with the learned potential PET-MAD and D3 (210 atoms): 479 s on 16 vCPUs (AMD EPYC).", "r²SCAN+rVV10 relaxation of a slab in our DFT code, 3 runs (54 to 210 atoms): 44 to 392 s each on 16 vCPUs (AMD EPYC).", "r²SCAN+rVV10 single point of a slab in our DFT code (210 atoms): 317 s on 60 vCPUs (AMD EPYC).", "r²SCAN+rVV10 single point of a slab in our DFT code, 2 runs (54 to 156 atoms): 68 to 271 s each on 16 vCPUs (AMD EPYC)."]}